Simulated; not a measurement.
{"material": "amorphous SiO₂/largely crystalline HfO₂ with an oxide layer of 50% In and 50% Ti", "family": "dipole layers between amorphous silica and largely crystalline hafnia", "design": {"dopant": "In", "codopant": "Ti", "share": 50}, "added_cations_1e14_per_cm2": {"In": 3.63, "Ti": 3.63}, "method": "Learned potentials made this structure. NEP89 quenched the two films, and PET-MAD relaxed them, and then, with every mass set to 25 u, melted the middle of the stack at 5000 K, held it at 3200 K for 4.5 ps, cooled it to 1400 K in 9 ps and then to 100 K, and relaxed it. r²SCAN at 500 eV (PAW, Γ point, dipole correction) then relaxed it for up to 12 steps, towards 0.12 eV/Å. Atoms tagged 0 stayed where the potentials put them, and those tagged 2 moved as one body. The undoped stacks' and crystalline oxides' values were calculated beforehand in the DFT code, with the same PAW files. A threshold shift is the vacuum step of a blank, which is the same stack with a layer of HfO₂, less this stack's.", "check_against_measurements": "This method missed its check: for six elements, differences between mean shifts were 0.32 V off, where 0.25 was allowed and predicting no change gives 0.44. That supports a large change's direction, and not its size. The other quantities are unchecked. No measured shift was compared for In. Measured with Ti alone, in other stacks: about +0.25 V for 1 nm of its oxide (Maeng et al., Applied Physics Letters 96, 082905, 2010).", "limits": "There is no silicon channel, gate metal or fixed charge, and the layer was put at the interface by hand. The potentials have no explicit long-range electrostatics. PET-MAD's energies favour large dipoles more than r²SCAN's do, so it probably exaggerates differences between layers. The slab's free faces can set its gap. The melt's height is fixed by an assumed volume for each oxide, which the added thickness mostly repeats.", "note": "This is one small glass. Its step scatters from glass to glass by 0.6 to 1.2 V, depending on the layer, so only the mean of many is a prediction. A state's shares are as the DFT code divides it among the atoms, and another division would give other shares.", "zero_of_the_shifts": "The blank only adds HfO₂ to HfO₂, which should shift nothing, yet its vacuum step lies 0.26 ± 0.05 V from that of the stack with no layer, for an unknown cause. So the zero of these shifts is unsure by about that much, and those from the blank were mostly more negative than the measured ones. This layer's mean shift is negative from the blank and positive from the stack with no layer, so the calculation doesn't show which way it moves a threshold.", "threshold_shift_of_all_cells_V": {"mean": -0.048, "standard_error": 0.059, "cells": 126, "mean_from_the_stack_with_no_layer": 0.223}, "r2SCAN": {"vacuum_step_hafnia_less_silica_eV": -0.734, "slab_gap_eV": 2.7, "highest_filled_state_shares": {"O": 0.95, "Si": 0.0, "Hf": 0.03, "In": 0.01, "Ti": 0.01}, "lowest_empty_state_shares": {"O": 0.2, "Si": 0.02, "Hf": 0.0, "In": 0.0, "Ti": 0.78}, "threshold_shift_V": -0.605, "largest_force_left_eV_per_angstrom": 0.102, "dopants": {"In": {"effective_coordination_number": 4.52, "oxygen_bond_angstrom": 2.122, "share_of_its_oxygens_on_Si": 0.06, "share_of_its_oxygens_on_Hf": 0.62}, "Ti": {"effective_coordination_number": 3.94, "oxygen_bond_angstrom": 1.853, "share_of_its_oxygens_on_Si": 0.4, "share_of_its_oxygens_on_Hf": 0.27}}, "Si_O_Si_bridges": 43, "oxygens_on_one_Si": 10, "O_O_bonds": 0}, "structure_from_the_learned_potentials": {"cell_angstrom": [10.5, 10.5, 29.0], "elements": "O Si O O O O Si O O O Si O O O Si O O Si O Si O Si O O O Si O Si Si O Si Si O O O O Si O O O O O Si O O O O O Si Si Si Si O O O O O O O O Si O O Si Si Si O O Si O Si O Hf O O O Hf Hf Hf O O O Hf Hf O O O Hf Hf O O Hf O O O O Hf O O Hf Hf Hf O O O O O O Hf O Hf O O O O O Hf O Hf Hf O Hf O Hf O O O O O O Hf O Hf O O O O O Hf Hf O O O O In O O In Ti O O In O Ti In O O O O Ti O O O O O Ti", "tags": "1010111101100101101110101000101111011100001000010010101001000001011011002222222111221221121211111221122211222111212121212121212122112212121112111111111111111111111111", "positions_angstrom": [[8.915, 2.702, 13.604], [9.276, 6.598, 8.863], [0.963, 10.264, 9.898], [2.996, 5.014, 5.146], [7.66, 2.698, 11.13], [8.45, 7.364, 12.858], [1.668, 6.248, 11.568], [9.95, 9.184, 11.922], [1.563, 6.036, 6.877], [8.914, 6.345, 10.406], [10.434, 0.0, 11.135], [9.256, 2.443, 7.43], [2.486, 1.594, 8.87], [4.931, 10.019, 13.059], [8.118, 1.306, 7.319], [9.11, 0.659, 10.506], [5.518, 5.56, 12.732], [5.619, 5.34, 8.417], [3.098, 10.456, 11.261], [2.529, 0.212, 9.751], [8.38, 4.894, 12.454], [3.418, 9.474, 7.4], [3.055, 1.504, 13.37], [8.483, 7.932, 8.344], [6.361, 1.54, 13.564], [4.455, 5.193, 5.849], [5.246, 6.572, 5.486], [1.819, 4.564, 6.213], [6.364, 0.225, 12.649], [4.248, 5.209, 7.506], [3.74, 0.178, 14.016], [0.925, 3.737, 10.303], [1.18, 3.14, 13.613], [1.389, 5.278, 10.315], [0.328, 7.123, 8.809], [3.142, 5.668, 12.016], [8.917, 8.869, 13.141], [2.038, 2.818, 11.113], [0.644, 3.569, 8.717], [4.739, 2.2, 7.563], [10.146, 8.079, 6.435], [4.772, 8.794, 6.824], [9.172, 6.21, 12.01], [6.522, 4.073, 7.898], [7.016, 1.912, 6.285], [3.622, 9.763, 9.003], [6.17, 6.789, 7.945], [6.451, 0.439, 11.05], [5.922, 2.996, 6.807], [5.887, 7.631, 6.571], [7.634, 1.29, 10.318], [8.675, 8.676, 6.919], [0.65, 0.92, 12.272], [8.685, 10.321, 6.968], [10.094, 3.442, 11.178], [0.257, 4.085, 6.11], [2.465, 3.141, 6.734], [0.272, 6.168, 12.407], [2.119, 8.528, 7.253], [7.323, 1.287, 8.734], [10.026, 3.853, 7.564], [3.101, 0.407, 6.667], [5.366, 3.873, 5.547], [4.673, 6.048, 11.451], [0.922, 7.451, 7.316], [8.762, 3.378, 12.122], [4.642, 7.7, 11.398], [9.201, 5.213, 7.964], [1.75, 2.081, 12.546], [5.2, 5.427, 10.013], [3.167, 1.871, 7.415], [7.318, 8.254, 6.081], [9.878, 2.455, 22.325], [8.523, 9.459, 23.785], [3.272, 5.955, 23.795], [8.523, 5.954, 23.786], [9.891, 5.954, 22.318], [7.222, 4.202, 23.424], [9.891, 9.456, 22.316], [6.493, 8.066, 16.583], [1.874, 0.4, 18.752], [4.356, 9.516, 20.146], [1.976, 7.704, 23.425], [7.228, 7.705, 23.416], [3.584, 4.214, 15.09], [8.464, 0.719, 21.835], [6.073, 2.457, 23.853], [0.599, 2.348, 18.468], [8.313, 7.766, 19.467], [3.215, 4.197, 21.844], [2.03, 2.549, 19.857], [1.968, 0.707, 23.432], [8.424, 6.222, 17.941], [6.44, 2.72, 16.416], [1.977, 7.846, 19.24], [4.149, 5.856, 20.297], [6.392, 6.327, 17.409], [0.821, 2.455, 23.854], [5.744, 4.203, 22.04], [5.838, 2.784, 18.303], [3.152, 4.194, 19.656], [4.639, 5.955, 22.322], [0.495, 4.202, 22.042], [6.083, 5.96, 23.844], [4.364, 6.344, 17.844], [9.706, 3.8, 18.104], [3.227, 7.707, 21.84], [5.742, 0.709, 22.04], [4.626, 2.456, 22.331], [1.679, 4.819, 18.359], [3.519, 0.831, 19.73], [9.378, 5.99, 20.21], [6.084, 9.454, 23.846], [6.39, 7.35, 19.281], [5.754, 7.707, 22.028], [4.866, 0.903, 18.162], [7.221, 0.708, 23.423], [9.781, 2.449, 20.203], [4.638, 9.457, 22.324], [9.444, 9.974, 16.311], [3.264, 2.458, 23.813], [3.93, 7.634, 19.407], [8.465, 4.196, 21.836], [8.478, 4.231, 19.62], [0.831, 5.959, 23.849], [9.878, 0.675, 18.167], [3.272, 9.458, 23.796], [4.569, 2.603, 20.159], [0.495, 0.709, 22.041], [3.214, 0.719, 21.845], [7.562, 1.828, 15.111], [1.968, 7.853, 11.448], [1.97, 4.202, 23.431], [8.515, 2.457, 23.804], [9.549, 1.475, 15.648], [0.505, 7.706, 22.032], [6.638, 4.565, 18.794], [8.478, 7.707, 21.831], [8.552, 0.648, 19.74], [0.773, 9.237, 18.632], [9.814, 9.391, 20.189], [0.831, 9.452, 23.847], [3.944, 3.543, 17.798], [7.377, 2.219, 19.432], [2.924, 5.429, 16.694], [7.472, 0.106, 16.128], [3.636, 8.793, 17.232], [10.339, 5.728, 17.3], [2.512, 8.402, 15.931], [1.446, 6.902, 16.465], [6.066, 5.432, 15.598], [5.861, 9.775, 17.357], [9.574, 9.061, 14.584], [0.06, 2.994, 15.035], [3.43, 2.391, 16.052], [7.377, 9.752, 19.037], [3.679, 6.945, 14.999], [1.376, 2.501, 16.496], [4.205, 0.594, 15.491], [3.364, 8.819, 12.042], [9.53, 8.493, 17.795], [2.796, 9.331, 13.985], [1.058, 9.525, 16.523], [7.613, 9.823, 13.088], [10.182, 4.597, 15.536], [4.763, 5.584, 14.441]]}, "structure_after_r2SCAN": {"cell_angstrom": [10.5, 10.5, 29.0], "elements": "O Si O O O O Si O O O Si O O O Si O O Si O Si O Si O O O Si O Si Si O Si Si O O O O Si O O O O O Si O O O O O Si Si Si Si O O O O O O O O Si O O Si Si Si O O Si O Si O Hf O O O Hf Hf Hf O O O Hf Hf O O O Hf Hf O O Hf O O O O Hf O O Hf Hf Hf O O O O O O Hf O Hf O O O O O Hf O Hf Hf O Hf O Hf O O O O O O Hf O Hf O O O O O Hf Hf O O O O In O O In Ti O O In O Ti In O O O O Ti O O O O O Ti", "tags": "1010111101100101101110101000101111011100001000010010101001000001011011002222222111221221121211111221122211222111212121212121212122112212121112111111111111111111111111", "positions_angstrom": [[9.047, 2.725, 13.504], [9.276, 6.598, 8.863], [0.997, 10.259, 9.885], [2.996, 5.014, 5.146], [7.727, 2.79, 11.057], [8.52, 7.424, 12.851], [1.733, 6.305, 11.529], [9.991, 9.26, 11.886], [1.563, 6.036, 6.877], [8.918, 6.362, 10.404], [10.49, 0.071, 11.117], [9.256, 2.443, 7.43], [2.486, 1.594, 8.87], [5.025, 10.082, 13.009], [8.118, 1.306, 7.319], [9.194, 0.766, 10.469], [5.635, 5.587, 12.637], [5.619, 5.34, 8.417], [3.157, 10.502, 11.241], [2.549, 0.221, 9.748], [8.438, 4.944, 12.467], [3.418, 9.474, 7.4], [3.171, 1.601, 13.27], [8.483, 7.932, 8.344], [6.464, 1.611, 13.539], [4.455, 5.193, 5.849], [5.246, 6.572, 5.486], [1.819, 4.564, 6.213], [6.467, 0.282, 12.651], [4.248, 5.209, 7.506], [3.84, 0.283, 13.936], [0.994, 3.806, 10.274], [1.31, 3.257, 13.522], [1.487, 5.339, 10.26], [0.328, 7.123, 8.809], [3.202, 5.735, 12.004], [9.004, 8.924, 13.133], [2.125, 2.892, 11.044], [0.644, 3.569, 8.717], [4.739, 2.2, 7.563], [10.146, 8.079, 6.435], [4.772, 8.794, 6.824], [9.217, 6.258, 12.004], [6.522, 4.073, 7.898], [7.016, 1.912, 6.285], [3.622, 9.763, 9.003], [6.17, 6.789, 7.945], [6.559, 0.478, 11.055], [5.922, 2.996, 6.807], [5.887, 7.631, 6.571], [7.699, 1.351, 10.303], [8.675, 8.676, 6.919], [0.747, 1.0, 12.22], [8.685, 10.321, 6.968], [10.17, 3.548, 11.152], [0.257, 4.085, 6.11], [2.465, 3.141, 6.734], [0.329, 6.223, 12.347], [2.119, 8.528, 7.253], [7.323, 1.287, 8.734], [10.026, 3.853, 7.564], [3.101, 0.407, 6.667], [5.366, 3.873, 5.547], [4.725, 6.091, 11.424], [0.922, 7.451, 7.316], [8.832, 3.447, 12.068], [4.718, 7.74, 11.369], [9.201, 5.213, 7.964], [1.85, 2.167, 12.479], [5.198, 5.431, 9.992], [3.167, 1.871, 7.415], [7.318, 8.254, 6.081], [10.153, 2.608, 22.19], [8.798, 9.612, 23.651], [3.548, 6.108, 23.661], [8.798, 6.107, 23.652], [10.166, 6.107, 22.184], [7.497, 4.355, 23.29], [10.166, 9.609, 22.182], [6.705, 8.199, 16.431], [2.13, 0.554, 18.617], [4.616, 9.675, 20.011], [2.251, 7.857, 23.29], [7.503, 7.858, 23.282], [3.748, 4.349, 14.996], [8.74, 0.872, 21.7], [6.348, 2.61, 23.718], [0.853, 2.509, 18.38], [8.554, 7.905, 19.345], [3.49, 4.35, 21.709], [2.302, 2.683, 19.755], [2.244, 0.86, 23.298], [8.638, 6.383, 17.813], [6.665, 2.86, 16.303], [2.228, 7.992, 19.13], [4.418, 6.0, 20.166], [6.612, 6.471, 17.276], [1.096, 2.608, 23.72], [6.019, 4.355, 21.906], [6.093, 2.934, 18.198], [3.397, 4.346, 19.554], [4.914, 6.108, 22.188], [0.77, 4.355, 21.907], [6.358, 6.113, 23.71], [4.592, 6.488, 17.729], [9.926, 3.939, 17.973], [3.502, 7.86, 21.706], [6.018, 0.862, 21.906], [4.902, 2.609, 22.197], [1.892, 4.931, 18.277], [3.774, 0.984, 19.6], [9.639, 6.13, 20.066], [6.359, 9.606, 23.712], [6.62, 7.53, 19.136], [6.029, 7.86, 21.894], [5.108, 1.058, 18.023], [7.497, 0.861, 23.289], [10.051, 2.599, 20.072], [4.913, 9.61, 22.19], [9.666, 10.093, 16.228], [3.54, 2.611, 23.678], [4.184, 7.783, 19.301], [8.741, 4.349, 21.702], [8.716, 4.371, 19.498], [1.107, 6.111, 23.714], [10.138, 0.827, 18.047], [3.547, 9.611, 23.662], [4.835, 2.756, 20.027], [0.77, 0.862, 21.907], [3.489, 0.872, 21.711], [7.755, 1.92, 15.019], [2.041, 7.908, 11.407], [2.245, 4.355, 23.297], [8.79, 2.61, 23.669], [9.766, 1.573, 15.545], [0.78, 7.859, 21.897], [6.88, 4.716, 18.671], [8.753, 7.86, 21.696], [8.817, 0.795, 19.611], [1.041, 9.386, 18.521], [10.081, 9.546, 20.064], [1.106, 9.605, 23.713], [4.186, 3.696, 17.689], [7.641, 2.367, 19.304], [3.142, 5.56, 16.624], [7.694, 0.22, 16.05], [3.86, 8.92, 17.12], [10.549, 5.86, 17.176], [2.719, 8.517, 15.84], [1.657, 7.012, 16.361], [6.239, 5.541, 15.499], [6.099, 9.893, 17.275], [9.738, 9.118, 14.531], [0.248, 3.116, 14.984], [3.66, 2.529, 15.977], [7.644, 9.906, 18.902], [3.876, 7.095, 14.865], [1.588, 2.672, 16.387], [4.305, 0.693, 15.404], [3.441, 8.864, 12.013], [9.799, 8.616, 17.697], [2.881, 9.444, 13.905], [1.289, 9.656, 16.412], [7.704, 9.881, 13.118], [10.307, 4.728, 15.414], [4.929, 5.694, 14.355]]}, "run_times": ["melt and quench of 2 cells with the learned potential PET-MAD, 64 runs (166 atoms): 2,006 to 6,057 s each on 4 vCPUs (AMD EPYC, Intel Xeon).", "r²SCAN relaxation, 127 runs (166 atoms): 87 to 971 s each on 16 vCPUs (AMD EPYC, Intel Xeon).", "HSE06 single point, 4 runs (166 atoms): 554 to 1,938 s each on 16 vCPUs (AMD EPYC, Intel Xeon)."]}